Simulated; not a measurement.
{"formula": "ZnGa3ON3", "space_group": "P1", "property": "refractive index and optical absorption", "method": {"name": "r²SCAN by independent particles, moved to HSE06's gap, without excitons, local fields, phonons or spin–orbit coupling", "program": "dft", "known_error": "In our tests on 54 crystals with direct gaps over 1.2 eV, it missed the refractive index measured below the gap by 3% on average, while Abbe numbers were about a quarter too high, and absorption near the edge was often only half the measured."}, "notes": ["The onsets share the error of HSE06's gap. In our tests on 150 semiconductors to which it gave 1 to 4 eV, HSE06 missed the measured gap by 0.3 eV on average, and was up to about 1 eV too narrow in ionic ones.", "The remaining notes are on the crystal's structure and ground state.", "The gap of an oxide of Zn, Cd, In or tetravalent Sn in r²SCAN is often half the real one."], "values": {"refractive_index_at_long_wavelengths": 2.16, "electronic_permittivity": 4.69, "refractive_index_at_589_nm": 2.25, "refractive_index_at_589_nm_by_polarisation": {"nearly perpendicular to the bc plane": 2.24, "at 6° from b": 2.24, "at 3° from c": 2.26}, "birefringence_at_long_wavelengths": 0.024, "birefringence_at_589_nm": 0.021, "abbe_number": null, "onset_of_direct_absorption_at_1_per_μm_eV": 2.67, "onset_above_band_gap_eV": 0.06, "onset_of_direct_absorption_at_10_per_μm_eV": 4.06, "direct_absorption_at_589_nm_per_μm": 0, "efficiency_of_an_ideal_solar_cell_0.5_μm_thick_by_direct_absorption_percent": 9.0}, "structure": {"cell": {"a": 6.395, "b": 6.395, "c": 10.393, "alpha": 90.03, "beta": 90.05, "gamma": 119.99}, "sites": [["Zn", "1a", 0, 0, 0], ["Zn", "1a", 0.1609, 0.8238, 0.2469], ["Zn", "1a", 0.4902, 0.496, 0.4992], ["Zn", "1a", 0.6615, 0.8387, 0.7503], ["Ga", "1a", 0.1494, 0.3239, 0.7559], ["Ga", "1a", 0.1569, 0.3376, 0.2557], ["Ga", "1a", 0.1579, 0.8303, 0.7543], ["Ga", "1a", 0.4832, 0.9973, 0.0055], ["Ga", "1a", 0.4829, 0.487, 0.0044], ["Ga", "1a", 0.5011, 0.0031, 0.5057], ["Ga", "1a", 0.6481, 0.828, 0.2561], ["Ga", "1a", 0.6577, 0.3231, 0.7541], ["Ga", "1a", 0.6584, 0.3285, 0.2543], ["Ga", "1a", 0.983, 0.4841, 0.5039], ["Ga", "1a", 0.985, 0.0023, 0.5061], ["Ga", "1a", 0.9913, 0.4963, 0.0042], ["O", "1a", 0.1554, 0.8286, 0.4501], ["O", "1a", 0.4846, 0.4846, 0.7016], ["O", "1a", 0.6442, 0.8216, 0.9498], ["O", "1a", 0.9831, 1.0011, 0.1995], ["N", "1a", 0.1498, 0.326, 0.4403], ["N", "1a", 0.1599, 0.338, 0.9402], ["N", "1a", 0.16, 0.8228, 0.9407], ["N", "1a", 0.4841, 0.9993, 0.69], ["N", "1a", 0.4898, 0.4957, 0.1915], ["N", "1a", 0.4992, 0.0016, 0.1899], ["N", "1a", 0.6564, 0.3294, 0.9406], ["N", "1a", 0.6594, 0.3262, 0.4404], ["N", "1a", 0.6602, 0.8367, 0.441], ["N", "1a", 0.9837, 0.4865, 0.19], ["N", "1a", 0.9896, 0.4962, 0.6905], ["N", "1a", 0.9998, 0.9996, 0.6908]], "relaxed_in": "r²SCAN", "starting_structure": "a calculated one from the Open Quantum Materials Database"}, "ground_state": {"method": "r²SCAN", "program": "dft", "energy_above_hull_meV_per_atom": 32, "magnetic_order": "none"}, "notes_on_the_results": {"notes": ["Every transition is moved up by 0.93 eV, which makes the least direct gap 2.61 eV, as in HSE06. That is also its band gap.", "The transition across r²SCAN's least direct gap, at Γ, is allowed: its Kane energy 2|p|²/m is 1.65 eV, as a mean over polarisations. Another strong transition lies only 0.05 eV higher, and isn't counted.", "Some polarisation reaches 1 per μm at 2.63 eV, and at 2.91 eV all of them do, a spread of 0.28 eV. The first polarisation lies at 23° from b and the last along c, 89° apart.", "Up to 10 eV, the mean ε₂, smoothed, has a peak of 5.7 at 8.3 eV.", "The mean index rises by 0.1015 from 656 to 486 nm, for an Abbe number of 12.3, which doesn't count, since the crystal absorbs at or near those wavelengths.", "Sunlight (AM1.5G) offers 4.9 mA/cm² above the band gap of 2.61 eV, of which a film 500 nm thick on a mirror, with no reflection at its front, absorbs 4.2. With only the radiative loss of a perfect absorber with that gap, a film's efficiency would be 9.0%."]}, "run_times": {"this_property": ["HSE06 single point with band energies (32 atoms, 32 k-points, bands at 4 k-points): 66 s on 16 vCPUs (AMD EPYC).", "r²SCAN single point with independent-particle optics, 2 runs (32 atoms, 60 k-points): 47 s (1 k-point for the optics, 44 empty bands) and 14 min (85 empty bands) on 16 vCPUs (AMD EPYC).", "Together these used 4.4 vCPU-hours."]}}